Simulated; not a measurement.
{"formula": "Ti2NiPdGe2", "space_group": "Pm", "property": "electric field gradients and quadrupole couplings", "method": {"name": "r²SCAN", "program": "our DFT code", "known_error": "In our tests on 74 crystals, 83 quadrupole couplings of various elements lay typically 10% from the measured ones, and within 25% four times in five, though small ones can be far off."}, "notes": ["The gradients are for atoms at rest. Vzz is the tensor's principal value of largest size. A coupling is the size of eQVzz/h, for the isotope's tabulated quadrupole moment Q (Stone, IAEA, INDC(NDS)-0833, 2021). A site's number counts its element's sites in the structure's order.", "The gradient at Ni1, Ni2, Ni3 and Ni4 is less sure than the known error says. In our repeats of gradients over 0.3 × 10²¹ V/m² that passed our other checks, our DFT code's and VASP's sizes differed by over a quarter at 17 of 48 sites of Ni and 12 of 44 of Ir, against 4% of all others.", "The remaining notes are on the crystal's structure and ground state.", "In an intermetallic compound, boride, carbide or silicide of a transition metal, the gap in r²SCAN can be too wide as well as too narrow."], "caution": "Some of these results are doubtful; see the notes after them.", "values": {"sites": {"Ti1": {"Vzz_1e21_V_per_m2": -0.133, "asymmetry": 0.82, "Vzz_axis": "at 31° to its shortest bond (to Ni)", "isotope": "49Ti", "quadrupole_coupling_size_MHz": 0.795, "highest_NQR_line_MHz": 0.158}, "Ti2": {"Vzz_1e21_V_per_m2": 0.099, "asymmetry": 0.18, "Vzz_axis": "along b", "isotope": "49Ti", "quadrupole_coupling_size_MHz": 0.589, "highest_NQR_line_MHz": 0.126}, "Ti3": {"Vzz_1e21_V_per_m2": -0.35, "asymmetry": 0.81, "Vzz_axis": "at 44° to its shortest bond (to Ni)", "isotope": "49Ti", "quadrupole_coupling_size_MHz": 2.08, "highest_NQR_line_MHz": 0.415}, "Ti4": {"Vzz_1e21_V_per_m2": 0.33, "asymmetry": 0.34, "Vzz_axis": "at 46° to its shortest bond (to Ni)", "isotope": "49Ti", "quadrupole_coupling_size_MHz": 1.95, "highest_NQR_line_MHz": 0.412}, "Ti5": {"Vzz_1e21_V_per_m2": -0.025, "asymmetry": 0.12, "Vzz_axis": "at 78° to its shortest bond (to Ni)", "isotope": "49Ti", "quadrupole_coupling_size_MHz": 0.149, "highest_NQR_line_MHz": 0.032}, "Ti6": {"Vzz_1e21_V_per_m2": 0.143, "asymmetry": 0.46, "Vzz_axis": "at 20° to its shortest bond (to Ni)", "isotope": "49Ti", "quadrupole_coupling_size_MHz": 0.852, "highest_NQR_line_MHz": 0.178}, "Ti7": {"Vzz_1e21_V_per_m2": 0.37, "asymmetry": 0.17, "Vzz_axis": "at 57° to its shortest bond (to Ni)", "isotope": "49Ti", "quadrupole_coupling_size_MHz": 2.21, "highest_NQR_line_MHz": 0.472}, "Ti8": {"Vzz_1e21_V_per_m2": 0.31, "asymmetry": 0.72, "Vzz_axis": "at 56° to its shortest bond (to Ni)", "isotope": "49Ti", "quadrupole_coupling_size_MHz": 1.84, "highest_NQR_line_MHz": 0.372}, "Ni1": {"Vzz_1e21_V_per_m2": 0.3, "asymmetry": 0.57, "isotope": "61Ni", "quadrupole_coupling_size_MHz": 1.16, "highest_NQR_line_MHz": 0.61}, "Ni2": {"Vzz_1e21_V_per_m2": -0.67, "asymmetry": 0.25, "isotope": "61Ni", "quadrupole_coupling_size_MHz": 2.63, "highest_NQR_line_MHz": 1.33}, "Ni3": {"Vzz_1e21_V_per_m2": -0.092, "asymmetry": 0.9, "isotope": "61Ni", "quadrupole_coupling_size_MHz": 0.362, "highest_NQR_line_MHz": 0.204}, "Ni4": {"Vzz_1e21_V_per_m2": -0.59, "asymmetry": 0.08, "isotope": "61Ni", "quadrupole_coupling_size_MHz": 2.3, "highest_NQR_line_MHz": 1.15}, "Pd1": {"Vzz_1e21_V_per_m2": null}, "Pd2": {"Vzz_1e21_V_per_m2": null}, "Pd3": {"Vzz_1e21_V_per_m2": null}, "Pd4": {"Vzz_1e21_V_per_m2": null}, "Ge1": {"Vzz_1e21_V_per_m2": 0.55, "asymmetry": 0.06, "isotope": "73Ge", "quadrupole_coupling_size_MHz": 2.59, "highest_NQR_line_MHz": 0.432}, "Ge2": {"Vzz_1e21_V_per_m2": -0.78, "asymmetry": 0.92, "isotope": "73Ge", "quadrupole_coupling_size_MHz": 3.71, "highest_NQR_line_MHz": 0.574}, "Ge3": {"Vzz_1e21_V_per_m2": -0.93, "asymmetry": 0.98, "isotope": "73Ge", "quadrupole_coupling_size_MHz": 4.42, "highest_NQR_line_MHz": 0.677}, "Ge4": {"Vzz_1e21_V_per_m2": 0.65, "asymmetry": 0.03, "isotope": "73Ge", "quadrupole_coupling_size_MHz": 3.09, "highest_NQR_line_MHz": 0.515}, "Ge5": {"Vzz_1e21_V_per_m2": -1.2, "asymmetry": 0.49, "isotope": "73Ge", "quadrupole_coupling_size_MHz": 5.68, "highest_NQR_line_MHz": 0.929}, "Ge6": {"Vzz_1e21_V_per_m2": -0.95, "asymmetry": 0.91, "isotope": "73Ge", "quadrupole_coupling_size_MHz": 4.48, "highest_NQR_line_MHz": 0.695}, "Ge7": {"Vzz_1e21_V_per_m2": 0.84, "asymmetry": 0.32, "isotope": "73Ge", "quadrupole_coupling_size_MHz": 3.97, "highest_NQR_line_MHz": 0.657}, "Ge8": {"Vzz_1e21_V_per_m2": 0.73, "asymmetry": 0.63, "isotope": "73Ge", "quadrupole_coupling_size_MHz": 3.48, "highest_NQR_line_MHz": 0.561}}}, "structure": {"cell": {"a": 7.089, "b": 4.067, "c": 13.54, "beta": 99.58}, "sites": [["Ti", "1a", 0, 0, 0], ["Ti", "1a", 0.2394, 0, 0.7492], ["Ti", "1a", 0.4872, 0, 0.502], ["Ti", "1a", 0.7451, 0, 0.2426], ["Ti", "1b", 0.0072, 0.5, 0.5049], ["Ti", "1b", 0.2447, 0.5, 0.2417], ["Ti", "1b", 0.5033, 0.5, 0.0045], ["Ti", "1b", 0.7641, 0.5, 0.7578], ["Ni", "1a", 0.1847, 0, 0.5657], ["Ni", "1a", 0.688, 0, 0.0619], ["Ni", "1a", 0.9416, 0, 0.8166], ["Ni", "1b", 0.1864, 0.5, 0.0605], ["Pd", "1a", 0.4318, 0, 0.309], ["Pd", "1b", 0.4379, 0.5, 0.8147], ["Pd", "1b", 0.6865, 0.5, 0.5671], ["Pd", "1b", 0.9358, 0.5, 0.3105], ["Ge", "1a", 0.1234, 0, 0.3822], ["Ge", "1a", 0.3708, 0, 0.1169], ["Ge", "1a", 0.6369, 0, 0.88], ["Ge", "1a", 0.8834, 0, 0.6318], ["Ge", "1b", 0.1202, 0.5, 0.879], ["Ge", "1b", 0.3634, 0.5, 0.6249], ["Ge", "1b", 0.6235, 0.5, 0.377], ["Ge", "1b", 0.8733, 0.5, 0.118]], "relaxed_in": "r²SCAN", "starting_structure": "a calculated one from the Open Quantum Materials Database"}, "ground_state": {"method": "r²SCAN", "program": "our DFT code", "energy_above_hull_meV_per_atom": 48, "magnetic_order": "none"}, "notes_on_the_results": {"notes": ["In 10²¹ V/m², Vzz comes out as +0.58 (asymmetry 0.60) at Pd1, −0.72 (asymmetry 0.72) at Pd2, −0.68 (asymmetry 0.01) at Pd3 and +0.64 (asymmetry 0.79) at Pd4. That isn't given as a value, since it's what is left of large parts that cancel, on which our codes have disagreed.", "Where the asymmetry is near 1, Vzz's sign and axis say little."]}, "run_times": {"this_property": ["Our DFT code, r²SCAN single point with electric field gradients (24 atoms, 120 k-points): 56 s on 16 vCPUs (AMD EPYC)."]}}